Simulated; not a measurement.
{"formula": "Pd6Au3Zn", "space_group": "P2_1/m", "property": "Mössbauer parameters", "of": {"nucleus": "197Au"}, "method": {"name": "r²SCAN", "program": "dft", "known_error": "Those of linear gold(I) were 11 to 38% too small, and those of square-planar gold(III) up to 1.9 mm/s off, most of all where the measured one is near zero."}, "notes": ["Spin–orbit coupling is left out, which can move the gradients at and beside Au. In our tests it moved some heavy elements' by next to nothing, and Bi's in Bi₂Se₃ by over half.", "Where the asymmetry is near 1, the signs and Vzz's axis say little."], "caution": "Some of these results are doubtful; see the notes after them.", "values": {"sites": {"Au1": {"isomer_shift_mm_per_s": null, "quadrupole_splitting_mm_per_s": 0.09, "Vzz_1e21_V_per_m2": 0.77, "asymmetry": 0.65, "Vzz_axis": "along b"}, "Au2": {"isomer_shift_mm_per_s": null, "quadrupole_splitting_mm_per_s": 0.21, "Vzz_1e21_V_per_m2": 1.82, "asymmetry": 0.8, "Vzz_axis": "towards a neighbouring Pd"}, "Au3": {"isomer_shift_mm_per_s": null, "quadrupole_splitting_mm_per_s": -0.3, "Vzz_1e21_V_per_m2": -2.57, "asymmetry": 0.85, "Vzz_axis": "towards a neighbouring Pd"}}}, "structure": {"cell": {"a": 8.675, "b": 4.004, "c": 8.937, "beta": 92.47}, "sites": [["Pd", "2e", 0.0497, 0.25, 0.4004], ["Pd", "2e", 0.274, 0.25, 0.0086], ["Pd", "2e", 0.3486, 0.25, 0.3061], ["Pd", "2e", 0.4547, 0.25, 0.6078], ["Pd", "2e", 0.6297, 0.25, 0.1809], ["Pd", "2e", 0.8429, 0.25, 0.7984], ["Au", "2e", 0.1554, 0.25, 0.7082], ["Au", "2e", 0.7466, 0.25, 0.4941], ["Au", "2e", 0.947, 0.25, 0.0963], ["Zn", "2e", 0.5566, 0.25, 0.8879]], "relaxed_in": "r²SCAN", "starting_structure": "a calculated one from the Alexandria database"}, "ground_state": {"method": "r²SCAN", "program": "dft", "energy_above_hull_meV_per_atom": 14, "magnetic_order": "none"}, "notes_on_the_results": {"notes": ["The parameters are for atoms at rest. Velocities are for the γ ray of 77.3 keV. The splitting has the sign of eQVzz, for the ground level's tabulated quadrupole moment Q of +547 mb (Stone, IAEA, INDC(NDS)-0833, 2021). A site's number counts its element's sites in the structure's order.", "At Au1 the isomer shift comes out as +0.29 mm/s.", "At Au1, a coarser mesh of k-points changes the quadrupole splitting by 0.01 mm/s.", "At Au2 the isomer shift comes out as +0.89 mm/s.", "At Au2, a coarser mesh of k-points changes the quadrupole splitting by 0.01 mm/s.", "At Au3 the isomer shift comes out as +0.37 mm/s.", "By Löwdin's projections in the DFT code, Au1's d orbitals hold 9.73 electrons, and dxy + dx²−y² − (dxz + dyz)/2 − dz² is 0.00, with z along the axis of Vzz; Au2's d orbitals hold 9.71 electrons, and dxy + dx²−y² − (dxz + dyz)/2 − dz² is −0.01, with z along the axis of Vzz; Au3's d orbitals hold 9.73 electrons, and dxy + dx²−y² − (dxz + dyz)/2 − dz² is +0.01, with z along the axis of Vzz. These counts move charge from anions to cations, so they compare only between sites with like neighbours, and to about 0.03 electron. A positive imbalance makes Vzz more positive, but uneven p orbitals, which aren't counted, often outweigh it.", "The isomer shift is against a source in Pt, from the density at the nucleus by a straight line that is fitted to the measured shifts of 12 sites. It misses those by nearly a fifth of their range, so the shift isn't given as a value.", "The remaining notes are on the crystal's structure and ground state.", "The crystal's relaxation moved far from the starting structure."]}, "run_times": {"this_property": ["r²SCAN single point with electric field gradients (20 atoms, 616 k-points): 64 s on 16 vCPUs (Intel Xeon).", "r²SCAN single point with electric field gradients on a coarser k-mesh as a check (20 atoms, 300 k-points): 57 s on 16 vCPUs (Intel Xeon).", "r²SCAN single point (20 atoms, 300 k-points): 59 s on 16 vCPUs (Intel Xeon).", "Together these used 48 vCPU-minutes."]}}